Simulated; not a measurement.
{"formula": "SrNiSn3", "space_group": "I4mm", "property": "Mössbauer parameters", "of": {"nucleus": "119Sn"}, "method": {"name": "r²SCAN", "program": "dft", "known_error": "In our tests its isomer shifts missed 27 measured ones by 0.12 mm/s on average, and its splittings were typically a quarter off, and too large for tin(II)."}, "notes": ["The parameters are for atoms at rest. The splitting has the sign of eQVzz, for the excited nucleus's tabulated quadrupole moment Q of −132 mb (Stone, IAEA, INDC(NDS)-0833, 2021). A site's number counts its element's sites in the structure's order.", "The isomer shift is against CaSnO₃ or SnO₂, from the density at the nucleus by a straight line that is fitted to measured shifts. How well it ranks similar crystals hasn't been tested.", "Spin–orbit coupling is left out, which can move the gradients at and beside Sn. In our tests it moved some heavy elements' by next to nothing, and Bi's in Bi₂Se₃ by over half."], "structure": {"cell": {"a": 4.74, "c": 10.917}, "sites": [["Sr", "2a", 0, 0, 0], ["Ni", "2a", 0, 0, 0.3406], ["Sn", "2a", 0, 0, 0.5687], ["Sn", "4b", 0, 0.5, 0.2497]], "relaxed_in": "r²SCAN", "starting_structure": "a measured one from the Crystallography Open Database"}, "values": {"sites": {"Sn1": {"isomer_shift_mm_per_s": 2.16, "quadrupole_splitting_mm_per_s": 0.73, "Vzz_1e21_V_per_m2": -8.84, "asymmetry": 0, "Vzz_axis": "along c (towards a neighbouring Ni)"}, "Sn2": {"isomer_shift_mm_per_s": 2.19, "quadrupole_splitting_mm_per_s": -1.63, "Vzz_1e21_V_per_m2": 19.4, "asymmetry": 0.3, "Vzz_axis": "at right angles to c"}}, "mean_isomer_shift_mm_per_s": 2.18}, "ground_state": {"method": "r²SCAN", "program": "dft", "energy_above_hull_meV_per_atom": 7, "magnetic_order": "none"}, "notes_on_the_results": {"notes": ["By Löwdin's projections, Sn1's valence shell holds 1.42 s and 2.75 p electrons, of which the p orbital along the axis of Vzz holds 0.96 electrons, and the two across it 0.90 each on average; Sn2's valence shell holds 1.47 s and 2.66 p electrons, of which the p orbital along the axis of Vzz holds 0.73 electrons, and the two across it 0.97 each on average. These counts move charge from anions to cations, so they compare only between sites with like neighbours, and to about 0.03 electron. They can explain a change of tens of percent in a gradient, but no smaller one. In a few test crystals an s electron was worth about +3.6 mm/s of shift, and a p electron −0.4."]}, "run_times": {"this_property": ["r²SCAN single point with electric field gradients, 2 runs (5 atoms): 29 s (1,600 k-points) and 32 s (3,200 k-points) on 4 vCPUs.", "r²SCAN single point (5 atoms, 864 k-points): 22 s on 4 vCPUs (AMD EPYC).", "Together these used 5.5 vCPU-minutes."]}}